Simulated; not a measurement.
{"series": "Exchange of iPr-amd in M(iPr-amd)2 with H2O, in the gas", "what_changes": "the central atom, M", "about": "These values are gathered from the members' own records, and the series may have further members that aren't given here. A pair of members is compared in the methods that have both. The methods disagree on it if two put it in opposite orders, each by more than any stated margin, and it's otherwise too close to tell if one is within that margin. Signs are counted likewise. A percentage is null where the mean size is within the margin. Agreement between methods doesn't show that they're right.", "quantities": [{"quantity": "the reaction's enthalpy at 298 K, in kJ/mol", "methods_and_checks": ["Single points, in Gaussian bases, on PBE0-D3(BJ) structures, with shared vibrational and spin–orbit terms. CCSD(T) is in a triple-zeta basis, with MP2's correction to quadruple zeta. A member may never have been made. The check that follows covers only the members that are marked as within it. On 30 measured exchange enthalpies (nearly all the mean, per ligand, of replacing all of a centre's halides, methyls or hydrides with HF or water), ωB97M-V is off by a mean of 5 kJ/mol (11%), and passes the marks that were set beforehand."], "members": [{"member": "Mg(iPr-amd)2", "ωB97M-V": 57.0, "PBE0-D3(BJ)": 61.9, "r²SCAN-D4": 58.2, "ωB97M(2)": 59.3}, {"member": "Ca(iPr-amd)2", "ωB97M-V": 39.1, "PBE0-D3(BJ)": 42.8, "r²SCAN-D4": 37.7, "ωB97M(2)": 43.3}, {"member": "Sr(iPr-amd)2", "ωB97M-V": 35.7, "PBE0-D3(BJ)": 38.0, "r²SCAN-D4": 32.4, "ωB97M(2)": 39.2}, {"member": "Ba(iPr-amd)2", "ωB97M-V": 23.7, "PBE0-D3(BJ)": 22.3, "r²SCAN-D4": 17.5, "ωB97M(2)": 25.3}, {"member": "Mn(iPr-amd)2", "ωB97M-V": 53.7, "PBE0-D3(BJ)": 53.6, "r²SCAN-D4": 48.2, "ωB97M(2)": 56.4}, {"member": "Fe(iPr-amd)2", "ωB97M-V": 45.6, "PBE0-D3(BJ)": 46.2, "r²SCAN-D4": 41.0, "ωB97M(2)": 51.6}, {"member": "Ru(iPr-amd)2", "ωB97M-V": 115.6, "PBE0-D3(BJ)": 114.9, "r²SCAN-D4": 101.3, "ωB97M(2)": 123.5}, {"member": "Co(iPr-amd)2", "ωB97M-V": 69.2, "PBE0-D3(BJ)": 69.0, "r²SCAN-D4": 63.5, "ωB97M(2)": 73.6}, {"member": "Pd(iPr-amd)2", "ωB97M-V": 108.7, "PBE0-D3(BJ)": 110.8, "r²SCAN-D4": 99.6, "ωB97M(2)": 118.3}, {"member": "Pt(iPr-amd)2", "ωB97M-V": 133.8, "PBE0-D3(BJ)": 134.6, "r²SCAN-D4": 115.2, "ωB97M(2)": 140.3}, {"member": "Cu(iPr-amd)2", "ωB97M-V": 45.1, "PBE0-D3(BJ)": 47.9, "r²SCAN-D4": 38.2, "ωB97M(2)": 47.5}, {"member": "Zn(iPr-amd)2", "ωB97M-V": 49.3, "PBE0-D3(BJ)": 50.7, "r²SCAN-D4": 48.9, "ωB97M(2)": 53.0}, {"member": "Ge(iPr-amd)2", "ωB97M-V": -18.3, "PBE0-D3(BJ)": -17.1, "r²SCAN-D4": -22.3, "ωB97M(2)": -16.6}, {"member": "Sn(iPr-amd)2", "ωB97M-V": 11.8, "PBE0-D3(BJ)": 11.3, "r²SCAN-D4": 5.6, "ωB97M(2)": 13.3}], "agreement": {"margin": 4.0, "all methods": {"on_each_member's_sign": {"agree": 14, "disagree": 0}, "on_each_pair's_order": {"agree": 82, "disagree": 0, "too_close_to_tell": 9}}, "PBE0-D3(BJ) against ωB97M-V": {"on_each_member's_sign": {"agree": 14, "disagree": 0}, "on_each_pair's_order": {"agree": 84, "disagree": 0, "too_close_to_tell": 7}, "mean_difference": 1.21, "mean_absolute_difference_as_percent_of_the_mean_size": 2.8, "mean_absolute_difference_in_changes_between_members_as_percent_of_their_mean_size": 4.5}, "r²SCAN-D4 against ωB97M-V": {"on_each_member's_sign": {"agree": 14, "disagree": 0}, "on_each_pair's_order": {"agree": 83, "disagree": 0, "too_close_to_tell": 8}, "mean_difference": -6.07, "mean_absolute_difference_as_percent_of_the_mean_size": 10.8, "mean_absolute_difference_in_changes_between_members_as_percent_of_their_mean_size": 12.3}, "ωB97M(2) against ωB97M-V": {"on_each_member's_sign": {"agree": 14, "disagree": 0}, "on_each_pair's_order": {"agree": 86, "disagree": 0, "too_close_to_tell": 5}, "mean_difference": 4.14, "mean_absolute_difference_as_percent_of_the_mean_size": 7.2, "mean_absolute_difference_in_changes_between_members_as_percent_of_their_mean_size": 6.1}}}, {"quantity": "the saddle point's enthalpy over the separate reactants at 298 K, in kJ/mol", "methods_and_checks": ["Single points, in Gaussian bases, on PBE0-D3(BJ) structures, with shared vibrational and spin–orbit terms. CCSD(T) is in a triple-zeta basis, with MP2's correction to quadruple zeta. A member may never have been made. The check that follows covers only the members that are marked as within it. A check on 9 measured activation energies (of β-hydride elimination from alkyls of B, Al and Ga, and of the decay of SiH4, Si2H6 and GeH4) missed its marks, as only 5 gave a saddle in PBE0. With ωB97M-V added for such saddles, 9 of the same cases give one, and ωB97M-V is off by a mean of 10 kJ/mol (6.3%), and most on Si2H6, whose saddle lies under its products. Its changes between like molecules are 83% off, and too few are clear for a verdict. Any complex of the two reactants isn't calculated here. Where a Lewis acid meets a base such as NH3 or H2O, the barrier from their complex can be higher by 100 kJ/mol or more."], "members": [{"member": "Mg(iPr-amd)2", "note": "PBE0-D3(BJ) gave no saddle here that could be followed down to both sides, so for this barrier the structures and vibrations of the saddle and the reactants are ωB97M-V's. The saddle lies below the separate reactants, which first bind to each other. In enthalpy the saddle lies below the separate products, so parting those takes more than this barrier. ", "ωB97M-V": -43.4, "PBE0-D3(BJ)": -46.2, "r²SCAN-D4": -49.6, "ωB97M(2)": -40.3}, {"member": "Ca(iPr-amd)2", "note": "The saddle lies below the separate reactants, which first bind to each other. In enthalpy the saddle lies below the separate products, so parting those takes more than this barrier.", "ωB97M-V": -69.7, "PBE0-D3(BJ)": -74.4, "r²SCAN-D4": -80.7, "ωB97M(2)": -67.1}, {"member": "Sr(iPr-amd)2", "note": "The saddle lies below the separate reactants, which first bind to each other. In enthalpy the saddle lies below the separate products, so parting those takes more than this barrier.", "ωB97M-V": -75.2, "PBE0-D3(BJ)": -78.0, "r²SCAN-D4": -85.8, "ωB97M(2)": -72.7}, {"member": "Ba(iPr-amd)2", "note": "The saddle lies below the separate reactants, which first bind to each other. In enthalpy the saddle lies below the separate products, so parting those takes more than this barrier.", "ωB97M-V": -70.9, "PBE0-D3(BJ)": -72.1, "r²SCAN-D4": -78.7, "ωB97M(2)": -68.6}, {"member": "Ru(iPr-amd)2", "note": "In enthalpy the saddle lies below the separate products, so parting those takes more than this barrier.", "ωB97M-V": 0.8, "PBE0-D3(BJ)": -6.3, "r²SCAN-D4": -12.9, "ωB97M(2)": 5.7}, {"member": "Pd(iPr-amd)2", "note": "In enthalpy the saddle lies below the separate products, so parting those takes more than this barrier.", "ωB97M-V": 27.3, "PBE0-D3(BJ)": 29.4, "r²SCAN-D4": 20.4, "ωB97M(2)": 33.1}, {"member": "Pt(iPr-amd)2", "note": "In enthalpy the saddle lies below the separate products, so parting those takes more than this barrier.", "ωB97M-V": 64.8, "PBE0-D3(BJ)": 68.6, "r²SCAN-D4": 55.2, "ωB97M(2)": 67.6}, {"member": "Cu(iPr-amd)2", "note": "PBE0-D3(BJ) gave no saddle here that could be followed down to both sides, so for this barrier the structures and vibrations of the saddle and the reactants are ωB97M-V's. The saddle lies below the separate reactants, which first bind to each other. In enthalpy the saddle lies below the separate products, so parting those takes more than this barrier.", "ωB97M-V": -34.8, "PBE0-D3(BJ)": -36.3, "r²SCAN-D4": -49.6, "ωB97M(2)": -32.3}, {"member": "Ge(iPr-amd)2", "note": "The saddle lies below the separate reactants, which first bind to each other.", "ωB97M-V": -2.1, "PBE0-D3(BJ)": -6.7, "r²SCAN-D4": -14.7, "ωB97M(2)": 0.4}, {"member": "Sn(iPr-amd)2", "note": "PBE0-D3(BJ) gave no saddle here that could be followed down to both sides, so for this barrier the structures and vibrations of the saddle and the reactants are ωB97M-V's. The saddle lies below the separate reactants, which first bind to each other. In enthalpy the saddle lies below the separate products, so parting those takes more than this barrier.", "ωB97M-V": -5.7, "PBE0-D3(BJ)": -8.9, "r²SCAN-D4": -16.9, "ωB97M(2)": -1.5}], "agreement": {"margin": 4.0, "all methods": {"on_each_member's_sign": {"agree": 7, "disagree": 1, "too_close_to_tell": 2}, "on_each_pair's_order": {"agree": 39, "disagree": 0, "too_close_to_tell": 6}}, "PBE0-D3(BJ) against ωB97M-V": {"on_each_member's_sign": {"agree": 8, "disagree": 0, "too_close_to_tell": 2}, "on_each_pair's_order": {"agree": 40, "disagree": 0, "too_close_to_tell": 5}, "mean_difference": -2.2, "mean_absolute_difference_as_percent_of_the_mean_size": 8.6, "mean_absolute_difference_in_changes_between_members_as_percent_of_their_mean_size": 6.8}, "r²SCAN-D4 against ωB97M-V": {"on_each_member's_sign": {"agree": 8, "disagree": 0, "too_close_to_tell": 2}, "on_each_pair's_order": {"agree": 40, "disagree": 0, "too_close_to_tell": 5}, "mean_difference": -10.4, "mean_absolute_difference_as_percent_of_the_mean_size": 26.5, "mean_absolute_difference_in_changes_between_members_as_percent_of_their_mean_size": 6.3}, "ωB97M(2) against ωB97M-V": {"on_each_member's_sign": {"agree": 7, "disagree": 0, "too_close_to_tell": 3}, "on_each_pair's_order": {"agree": 42, "disagree": 0, "too_close_to_tell": 3}, "mean_difference": 3.32, "mean_absolute_difference_as_percent_of_the_mean_size": 8.4, "mean_absolute_difference_in_changes_between_members_as_percent_of_their_mean_size": 2.4}}}]}